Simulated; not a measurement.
{"material": "amorphous As₂₇Ge₂₁Si₁₈Se₃₄", "nominal_atomic_percent": {"As": 27.0, "Ge": 21.0, "Se": 34.0, "Si": 18.0}, "how_its_cells_were_made": "A learned potential (a NEP) cooled 6 melts of about 99 atoms (starting temperature 1200 K) at 0.7 K/ps, under 0.3 GPa, and another, PET-MAD, annealed them. VASP, in r²SCAN+rVV10 without spin, then relaxed each glass's atoms and volume at 0 K. The melts were cooled under a load, which was chosen to bring six trial glasses near their measured densities. So fast a quench leaves more disorder than a real glass has, and the composition may really crystallise or unmix.", "cell": "Number 1 of 6. One cell's values scatter about the glass's.", "atoms_in_the_cell": {"As": 26, "Ge": 20, "Se": 33, "Si": 17}, "structure": {"method": "A learned potential's quench, last relaxed in r²SCAN+rVV10 by our DFT code.", "cubic_cell_side_angstrom": 13.56, "positions_angstrom": {"As": [[2.72, 6.35, 11.68], [0.63, 7.71, 5.25], [6.33, 0.38, 4.83], [8.81, 4.49, 10.23], [9.07, 10.32, 1.26], [7.71, 7.14, 2.55], [11.85, 5.23, 7.66], [8.8, 2.03, 7.44], [8.6, 7.33, 13.04], [6.75, 2.63, 4.02], [0.54, 11.13, 0.19], [11.33, 4.41, 13.29], [2.77, 13.5, 7.1], [5.14, 6.9, 7.68], [3.9, 5.36, 1.99], [4.36, 5.77, 4.4], [12.78, 11.13, 2.24], [1.38, 3.51, 13.38], [8.74, 11.35, 6.41], [6.84, 5.93, 4.5], [6.13, 7.14, 12.59], [12.39, 5.71, 11.46], [5.34, 9.69, 1.75], [7.26, 10.89, 11.78], [1.66, 9.66, 6.62], [1.17, 7.35, 13.3]], "Ge": [[8.45, 6.84, 9.55], [6.61, 10.44, 9.43], [5.46, 7.21, 1.36], [11.47, 12.83, 7.76], [11.22, 11.26, 5.78], [5.92, 12.95, 12.52], [9.12, 10.29, 8.67], [2.32, 9.41, 0.62], [3.18, 8.37, 8.08], [0.02, 1.51, 12.53], [0.61, 5.64, 8.4], [1.67, 7.42, 9.78], [2.02, 13.08, 0.96], [8.04, 3.88, 5.88], [6.92, 7.73, 6.18], [2.07, 0.51, 4.84], [4.97, 0.85, 6.8], [7.18, 9.96, 5.16], [0.23, 11.45, 4.57], [11.16, 1.69, 7.75]], "Se": [[10.11, 0.06, 3.29], [4.72, 1.91, 0.65], [4.88, 10.71, 4.99], [0.36, 9.3, 10.4], [8.99, 7.15, 7.24], [2.71, 2.59, 3.87], [11.49, 2.16, 10.1], [9.86, 12.42, 9.54], [2.0, 8.48, 3.26], [13.28, 0.29, 5.0], [6.32, 13.31, 8.45], [1.87, 5.95, 6.34], [10.48, 13.28, 13.42], [1.5, 3.65, 9.41], [10.03, 4.41, 4.24], [0.02, 1.05, 1.58], [13.55, 12.44, 8.9], [10.71, 8.29, 4.15], [7.6, 1.07, 11.71], [6.77, 12.98, 1.46], [11.65, 9.42, 7.5], [13.49, 5.44, 2.83], [12.57, 3.2, 6.59], [3.92, 10.59, 8.93], [6.15, 7.77, 9.66], [4.76, 3.42, 11.11], [3.65, 10.07, 12.21], [2.44, 12.18, 3.42], [9.58, 8.29, 11.05], [7.56, 4.02, 0.4], [2.22, 0.52, 11.64], [4.61, 3.19, 7.14], [11.88, 8.14, 0.52]], "Si": [[9.99, 6.3, 3.09], [7.48, 9.51, 2.75], [4.66, 3.41, 4.86], [6.27, 2.6, 12.65], [3.52, 11.27, 6.75], [11.21, 4.4, 9.85], [8.97, 12.65, 1.51], [11.77, 13.22, 1.74], [7.84, 0.03, 6.7], [0.02, 10.25, 8.37], [3.25, 2.37, 12.5], [1.04, 4.68, 11.41], [11.04, 9.46, 2.18], [11.69, 6.06, 1.46], [5.75, 9.5, 12.92], [1.77, 6.58, 1.91], [9.09, 5.03, 12.57]]}}, "density": {"method": "The volume that VASP's r²SCAN+rVV10 gave after the learned potential's quench.", "known_error": "It was about 4% under the measured density in 32 chalcogenide glasses and films.", "g_per_cm3": 4.32}, "thermal_conductivity": {"method": "Calculated by the harmonic theory of Allen and Feldman, in r²SCAN+rVV10 without spin, by our plane-wave PAW DFT code. That relaxed the cell's atoms again at its volume, to 0.003 eV/Å, and found its force constants by perturbation theory, at 300 eV and Γ. They were interpolated to 4×4×4 wavevectors, with the long-ranged forces of the Born charges. A mode's diffusivity sums its couplings to the others by the heat flux, and we gave that sum's delta function a Gaussian's standard deviation of 0.52 meV, which is four spacings of the lower half of the modes. The modes have Bose–Einstein statistics, and the structure is frozen at every temperature. Anharmonicity, the long free paths of sound waves, any electrons' heat and a film's interfaces are left out.", "known_error": "It usually reads low, and it failed its check on changes. For about 35 chalcogenide glasses and films at room temperature, it gave a median of about 0.75 of the measured value, and 0.6 to 1.15 for eight in ten. Most bulk selenides read about 0.7, as did Ge₂Sb₂Te₅, the best-measured film, while one laboratory's films and two Te-rich glasses mostly read high. It followed the changes among bulk Ge–Ga–Se glasses, but among like tellurides it did worse than assuming none. Other temperatures are unchecked, and many such glasses soften or crystallise below 600 K.", "at_300_k_w_per_m_k": 0.197, "along_x_y_and_z_at_300_k_w_per_m_k": [0.242, 0.194, 0.155], "by_temperature_w_per_m_k": {"100 K": 0.172, "150 K": 0.186, "200 K": 0.192, "250 K": 0.195, "300 K": 0.197, "400 K": 0.199, "500 K": 0.2, "600 K": 0.2}}, "dielectric_response": {"method": "Perturbation theory in r²SCAN+rVV10 by our DFT code, on one shifted k-point, with the ions' part from the harmonic modes at Γ. One soft mode can dominate that part in a cell.", "known_error": "These weren't checked against measurements, and defect levels in a quenched cell's gap can inflate them. In 99 chalcogenide cells the electronic constant was a median 6% above that of a method in VASP, and the static one 9%. In this cell, the program warned that the k-points may be too few for this response.", "electronic_dielectric_constant": 11.3, "static_dielectric_constant": 16.9, "mean_born_charges_e": {"As": -0.57, "Ge": 1.77, "Se": -1.66, "Si": 2.02}}, "run_times": ["r²SCAN+rVV10 relaxation, perturbation theory with a field and Allen–Feldman sums in our DFT code (96 atoms): 657 s on 16 vCPUs (AMD EPYC)."]}